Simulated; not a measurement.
{"case": "Se in place of Si at the interface of NiSi(212) on Si(001)", "method": "The results below are calculated by density functional theory, and not measured. Each follows the name of its functional. The learned potential PET-MAD relaxed 280 starting structures. From its lowest and displacements of the best, r²SCAN in our DFT code (PAW, 500 eV, Gaussian smearing of 0.1 eV) relaxed 28 to 0.02 eV/Å on a shifted 3×3 k-mesh, and gave the listed sites' values on 6×6. The slab has a dipole correction. Its two ends are held, at the distance that PET-MAD's relaxation or else the clean cell gave, unless r²SCAN's stress across it was over 0.3 GPa and so reset that. HSE06, also in our DFT code, ran on the whole cell at r²SCAN's structures. Its value is its difference from r²SCAN on 4×4, added to r²SCAN's. Taking that on 3×3 instead moves the energies and shifts that are given by up to 0.02 eV. For 5 of HSE06's sites our DFT code warned that a state with a gap or unpaired electrons might lie lower, which wasn't pursued. Band edges are the bulk crystal's in the same functional, placed in the cell by the potential at its atoms. For the lower density, only each region's lowest site, and any undistorted rival of a distorted one, were relaxed again by r²SCAN in a wider cell, with spin where they had it and values on 3×3. The meshes leave a change of under about 0.03 eV between the densities unresolved. A site has spin only where a moment is given. Nothing has spin–orbit coupling.", "check_against_measurements": "This method failed its check against measurements: r²SCAN missed 14 segregation and partition energies at silicides and germanides by 0.46 eV (root mean square), against 0.28 eV for guessing zero, though nearly all of those rest on one study each and about half weren't at equilibrium. Its shifts at the lowest site missed 22 measured changes in the effective barrier, mostly at unknown densities of dopant, by 0.26 eV, against 0.29 eV for guessing no change, and had the right sign for only 11 of the 15 that were 0.1 eV or more. No measurement tested the segregation energy from the semiconductor's interior, which site is lowest, the barriers themselves, or any value in HSE06 or at the lower density.", "numerical_checks": "In 24 cases at contacts, r²SCAN single points in VASP came within 0.08 eV of our DFT code's for one segregation energy each and any shift, and a finer k-mesh moved those by up to 0.04 eV. A longer search found no lower site for that energy but for a form of Se in Si that only a dense sheet can take. A slab thinner by a fifth moved four dopants' energies at one contact by up to 0.07 eV from the semiconductor's interior and 0.13 eV from the metal's.", "limits": "This is one ordered interface at 0 K, with one dopant atom in each cell. It has no steps, dislocations, vacancies, clusters or second phases, which can dominate a real sample, and nothing tests whether so much of the dopant would dissolve.", "interface": "Calculated figures here are r²SCAN's, unless another method is named. NiSi (MnP type, space group Pnma, with a = 5.11, b = 3.35 and c = 5.57 Å before straining) is laid with its (212) face on Si(001), and its [−1 0 1] direction along the semiconductor's [1 −1 0]. The semiconductor has r²SCAN's own lattice, and the contact is strained to fit it, by +2.0% along that direction and +0.2% across it, with a shear strain of 2.2%. That leaves it under a mean tension of 3.0 GPa, which a relaxed film lacks. That stress lowers a dopant's energy inside the contact by about 0.09 eV for each 5 Å³ that it adds, and does the opposite for one that shrinks the crystal. This orientation was picked because it fits a small cell, and needn't be the one in which a real film grows. The Si ends in a plane of 3 Si (a whole one has 4), with 1 bond between those atoms. The next plane has 1 Ni, and the one over it 4 Ni and 4 Si. At the interface, 1 Ni lies off the contact's own sites, and is counted with it. The bonds from the semiconductor to the contact, up to 1.2 times the sum of the covalent radii, are 10 Si–Ni of 2.25 to 2.44 Å and 2 Si–Si of 2.50 to 2.63 Å. The slab has 29 Å of the semiconductor under 17 Å of the contact. The contact's far face is held on the strained crystal's sites, and is bare. Hydrogen closes every bond of the semiconductor's far face. The learned potential PET-MAD searched over where each crystal ends and how the two lie, with single atoms of Ni and Si added or removed, and r²SCAN relaxed 10 of its lowest structures. The lowest of those was taken. Short anneals with that potential then found no lower arrangement of the same atoms. The search may have missed a lower structure, and kept only abrupt ones, so any mixing or further reaction of the two crystals is left out. The structure wasn't compared with a measured one.", "definitions": "The segregation energy is that of the cell with Se on the lowest site found at the interface, less that with it on the lowest found in one side's interior, both in place of Si. It is negative where the dopant prefers the interface, which reaches from about 3.4 Å under the boundary to 3.8 Å over it. The boundary is the height at which Si, below, meets NiSi. The energies in sites count from that lowest site at the interface. Every cell is neutral and has one dopant, so in an interior too the dopants form a sheet. Its carriers can pass to the other side, 1 to 2 nm away, so that reference isn't a bulk crystal's at a set Fermi level. The shift is the doped cell's barrier for electrons less the clean cell's, from the electrostatic potential at the deep atoms of each side, so that it includes any band bending in the first 1 to 2 nm. The barrier for holes changes by as much the other way. A barrier lies between the Fermi level and a band edge of bulk Si, and is negative where the Fermi level is in that band. Se was also tried in place of Ni or as an interstitial, with DFT only where the potential put that near the lowest. Sites that replace different atoms are compared at the chemical potentials that the crystals Si and NiSi set.", "warnings": ["In r²SCAN the fit leaves NiSi under a mean tension of 3.0 GPa, which can move a misfitting dopant's energy there by tenths of an eV from a relaxed film's.", "Some of these results are doubtful; see the notes after them."], "dopant_density_in_1e14_per_cm2": 1.69, "segregation_energy_eV": {"from the interior of Si": {"r2SCAN": -1.42, "HSE06": -1.59}, "from the interior of NiSi": {"r2SCAN": -1.32, "HSE06": -1.32}}, "electron_barrier_shift_eV": {"r2SCAN": -0.27, "HSE06": -0.33}, "lowest_site_at_the_interface": {"relaxed_in": "r2SCAN", "place": "the first atomic layer of Si", "sort": "in place of Si", "height_over_the_boundary_A": 0.0, "neighbours": "2 Ni at 2.31 to 2.44 Å and 2 Si at 2.44 to 2.49 Å", "replaces_atom": 95}, "partition_energy_eV": {"inside NiSi less inside Si": {"r2SCAN": -0.1, "HSE06": -0.27}}, "barriers_eV": {"r2SCAN": {"clean": {"for electrons": 0.57, "for holes": 0.21}, "doped": {"for electrons": 0.3, "for holes": 0.48}}, "HSE06": {"clean": {"for electrons": 0.75, "for holes": 0.4}, "doped": {"for electrons": 0.42, "for holes": 0.73}}}, "at_a_lower_density_in_r2SCAN": {"dopant_density_in_1e14_per_cm2": 0.56, "segregation_energy_eV": {"from the interior of Si": -1.48, "from the interior of NiSi": -1.36}, "electron_barrier_shift_eV": -0.1, "neighbours_at_the_interface": "2 Ni at 2.31 to 2.45 Å and 2 Si at 2.46 to 2.51 Å"}, "sites": [{"relaxed_in": "r2SCAN", "place": "the interior of Si", "sort": "in place of Si", "height_over_the_boundary_A": -15.0, "neighbours": "4 Si at 2.49 to 2.62 Å", "replaces_atom": 43, "counts_as_the_interface": false, "energy_eV": {"r2SCAN": 1.42, "HSE06": 1.59}, "raises_the_upper_ends_levels_against_the_lowers_by_eV": {"r2SCAN": 0.64}}, {"relaxed_in": "r2SCAN", "place": "the seventh atomic layer of Si", "sort": "in place of Si", "height_over_the_boundary_A": -8.2, "neighbours": "4 Si at 2.50 to 2.61 Å", "replaces_atom": 75, "counts_as_the_interface": false, "energy_eV": {"r2SCAN": 1.33}, "raises_the_upper_ends_levels_against_the_lowers_by_eV": {"r2SCAN": 0.6}}, {"relaxed_in": "r2SCAN", "place": "the third atomic layer of Si", "sort": "in place of Si", "height_over_the_boundary_A": -2.9, "neighbours": "3 Si at 2.41 to 2.45 Å", "replaces_atom": 84, "largest_move_of_another_atom_A": 0.6, "counts_as_the_interface": true, "energy_eV": {"r2SCAN": 0.32, "HSE06": 0.33}, "electron_barrier_shift_eV": {"r2SCAN": -0.57, "HSE06": -0.71}}, {"relaxed_in": "r2SCAN", "place": "the second atomic layer of Si", "sort": "in place of Si", "height_over_the_boundary_A": -1.7, "neighbours": "2 Si at 2.40 to 2.41 Å and 2 Ni at 2.53 to 2.56 Å", "replaces_atom": 85, "counts_as_the_interface": true, "energy_eV": {"r2SCAN": 0.15, "HSE06": 0.21}, "electron_barrier_shift_eV": {"r2SCAN": -0.28, "HSE06": -0.34}}, {"relaxed_in": "r2SCAN", "place": "the second atomic layer of Si", "sort": "in place of Si", "height_over_the_boundary_A": -1.4, "neighbours": "4 Si at 2.40 to 2.80 Å", "replaces_atom": 94, "counts_as_the_interface": true, "energy_eV": {"r2SCAN": 0.24}, "electron_barrier_shift_eV": {"r2SCAN": -0.44}}, {"relaxed_in": "r2SCAN", "place": "the first atomic layer of Si", "sort": "in place of Si", "height_over_the_boundary_A": -0.4, "neighbours": "2 Ni at 2.41 to 2.42 Å and 3 Si at 2.45 to 2.62 Å", "replaces_atom": 90, "counts_as_the_interface": true, "energy_eV": {"r2SCAN": 0.24}, "electron_barrier_shift_eV": {"r2SCAN": -0.24}}, {"relaxed_in": "r2SCAN", "place": "the first atomic layer of Si", "sort": "in place of Si", "height_over_the_boundary_A": 0.0, "neighbours": "2 Ni at 2.31 to 2.44 Å and 2 Si at 2.44 to 2.49 Å", "replaces_atom": 95, "counts_as_the_interface": true, "energy_eV": {"r2SCAN": 0.0, "HSE06": 0.0}, "electron_barrier_shift_eV": {"r2SCAN": -0.27, "HSE06": -0.33}}, {"relaxed_in": "r2SCAN", "place": "the interior of NiSi", "sort": "in place of Si", "height_over_the_boundary_A": 7.4, "neighbours": "6 Ni at 2.32 to 2.48 Å", "replaces_atom": 135, "counts_as_the_interface": false, "energy_eV": {"r2SCAN": 1.32, "HSE06": 1.32}}, {"relaxed_in": "r2SCAN", "place": "the interior of NiSi", "sort": "in place of Si", "height_over_the_boundary_A": 9.5, "neighbours": "6 Ni at 2.31 to 2.50 Å", "replaces_atom": 144, "counts_as_the_interface": false, "energy_eV": {"r2SCAN": 1.38}}], "change_in_an_electrons_potential_energy": {"about": "In r²SCAN, with the dopant on that lowest site: the median over the other atoms in slices of 4 Å, against the deep atoms of Si.", "height_over_the_boundary_A": [-29, -26, -22, -18, -14, -10, -5, -2, 2, 6, 10, 14, 16], "eV": [0.0, 0.0, 0.0, 0.0, 0.0, 0.0, -0.01, -0.04, 0.19, 0.25, 0.27, 0.27, 0.27]}, "structures": {"about": "Cartesian positions in Å, both relaxed in r²SCAN. The doped one has the lowest site at the interface, and began from PET-MAD's relaxed structure. Atoms count from 1.", "cell": [[-7.6993, 0.0, 0.0], [-3.8496, -7.6993, 0.0], [0.0, 0.0, 59.5363]], "boundary_z": 36.39, "held_atoms": [1, 2, 9, 10, 17, 18, 25, 26, 33, 34, 35, 36, 37, 38, 39, 40, 161, 164, 165, 166, 169, 170, 171, 172, 173, 174, 175, 176], "clean": ["Si -7.377 -7.694 7.873", "Si -7.724 -5.769 9.159", "Si -1.946 -1.920 10.518", "Si -5.757 -7.696 11.877", "Si -7.681 -3.847 13.237", "Si -7.682 -1.923 14.598", "Si -5.757 -5.773 15.958", "Si -5.755 -3.849 17.320", "Si -11.227 -7.695 7.873", "Si -3.875 -5.770 9.158", "Si -5.796 -1.920 10.518", "Si -9.607 -7.695 11.877", "Si -3.832 -3.847 13.237", "Si -3.833 -1.923 14.598", "Si -9.607 -5.773 15.959", "Si -9.605 -3.849 17.320", "Si -3.527 -3.844 7.874", "Si -3.876 -1.919 9.159", "Si -9.645 -5.771 10.518", "Si -9.607 -3.846 11.877", "Si -7.681 -7.697 13.238", "Si -7.682 -5.772 14.598", "Si -1.907 -1.924 15.959", "Si -5.755 -7.698 17.319", "Si -7.377 -3.844 7.873", "Si -7.725 -1.919 9.159", "Si -5.795 -5.770 10.518", "Si -5.757 -3.846 11.877", "Si -11.531 -7.697 13.238", "Si -3.833 -5.772 14.598", "Si -5.757 -1.924 15.959", "Si -9.605 -7.698 17.319", "H -5.904 -7.695 7.668", "H -7.946 -7.692 6.501", "H -9.753 -7.694 7.671", "H -4.094 -7.695 6.500", "H -4.093 -3.845 6.500", "H -2.054 -3.844 7.674", "H -5.904 -3.844 7.670", "H -7.947 -3.843 6.502", "Si -11.530 -7.699 18.680", "Si -3.829 -5.776 20.042", "Si -5.753 -1.924 21.401", "Si -9.601 -7.703 22.767", "Si -3.828 -3.851 24.120", "Si -3.823 -1.931 25.486", "Si -9.600 -5.771 26.834", "Si -9.601 -3.866 28.220", "Si -7.690 -7.689 29.552", "Si -7.680 -7.699 18.680", "Si -7.679 -5.776 20.042", "Si -1.903 -1.926 21.402", "Si -5.751 -7.702 22.764", "Si -7.676 -3.851 24.122", "Si -7.679 -1.932 25.491", "Si -5.747 -5.774 26.849", "Si -5.742 -3.851 28.215", "Si -11.513 -7.702 29.552", "Si -7.680 -3.850 18.682", "Si -7.678 -1.925 20.040", "Si -5.753 -5.776 21.403", "Si -5.752 -3.849 22.760", "Si -11.527 -7.705 24.128", "Si -3.828 -5.774 25.480", "Si -5.748 -1.931 26.844", "Si -9.601 -7.695 28.184", "Si -3.824 -3.864 29.592", "Si -3.830 -3.850 18.681", "Si -3.828 -1.925 20.041", "Si -9.603 -5.778 21.404", "Si -9.601 -3.852 22.761", "Si -7.674 -7.702 24.127", "Si -7.671 -5.774 25.483", "Si -1.904 -1.935 26.858", "Si -5.752 -7.701 28.208", "Si -7.667 -3.858 29.573", "Si -7.673 -5.781 30.939", "Si -1.893 -1.842 32.259", "Si -1.921 -0.033 33.807", "Si -7.725 -3.847 34.862", "Si -7.108 -1.966 36.238", "Si -3.838 -5.808 30.947", "Si -5.738 -1.946 32.276", "Si -5.728 -0.011 33.618", "Si -3.830 -3.608 34.994", "Si -3.823 -1.906 30.912", "Si -9.602 -5.762 32.290", "Si -1.951 -3.760 33.565", "Si -3.908 -0.290 35.123", "Si -8.212 -5.750 36.138", "Si -7.661 -1.921 30.914", "Si -5.762 -5.854 32.329", "Si -5.729 -3.911 33.626", "Si -11.432 -7.674 35.041", "Si -10.569 -6.046 36.576", "Ni -6.897 -5.367 38.033", "Ni -3.077 -3.878 37.142", "Ni -7.942 -7.591 37.491", "Ni -8.204 -1.398 38.311", "Si -5.873 -1.203 38.273", "Si -8.507 -3.631 37.724", "Si -5.280 -4.060 37.338", "Si -2.670 -1.709 37.620", "Ni -2.820 -0.669 39.616", "Ni -10.648 -6.893 38.771", "Ni -4.331 -2.768 39.102", "Ni -8.155 -4.220 39.983", "Si -5.847 -4.345 39.821", "Si -8.397 -6.486 39.433", "Si -5.206 -6.786 38.836", "Si -2.708 -4.663 39.238", "Ni -2.733 -3.526 41.203", "Ni -6.566 -2.107 40.350", "Ni -4.191 -5.724 40.759", "Ni -8.012 -7.115 41.625", "Si -5.729 -7.259 41.431", "Si -4.363 -1.663 41.088", "Si -1.151 -1.999 40.525", "Si -10.225 -7.557 40.921", "Ni -6.477 -4.987 41.985", "Ni -7.895 -0.906 42.393", "Si -8.768 -4.878 42.161", "Si -6.260 -2.751 42.542", "Ni -4.678 -2.037 36.473", "Ni -10.320 -6.427 42.876", "Ni -4.034 -2.349 43.256", "Si -1.755 -2.447 43.057", "Si -4.245 -4.582 42.702", "Ni -6.358 -1.612 44.496", "Ni -2.521 -0.196 43.626", "Ni -7.794 -3.798 44.019", "Ni -3.928 -5.229 44.879", "Si -9.342 -5.340 44.708", "Si -4.144 -7.473 44.362", "Si -4.798 -0.085 43.807", "Si -6.154 -5.657 44.156", "Ni -6.238 -4.529 46.114", "Ni -2.401 -3.083 45.249", "Ni -7.674 -6.712 45.652", "Ni -7.664 -0.444 46.541", "Si -5.388 -0.549 46.372", "Si -7.871 -2.681 45.988", "Si -4.686 -2.970 45.441", "Si -2.190 -0.852 45.811", "Ni -6.103 -7.425 47.774", "Ni -9.992 -5.993 46.878", "Ni -3.708 -1.890 47.295", "Ni -7.546 -3.368 48.157", "Si -5.256 -3.448 47.947", "Si -7.769 -5.586 47.597", "Si -4.566 -5.883 47.070", "Si -2.070 -3.748 47.424", "Ni -2.148 -2.631 49.382", "Ni -6.016 -1.234 48.583", "Ni -3.585 -4.796 48.889", "Ni -7.429 -6.209 49.739", "Si -5.136 -6.325 49.672", "Si -3.794 -0.761 49.282", "Si -0.596 -1.090 48.730", "Si -9.651 -6.663 49.068", "Ni -9.743 -5.500 51.006", "Ni -5.883 -4.088 50.078", "Ni -11.156 -7.694 50.548", "Ni -3.463 -1.415 51.402", "Si -1.179 -1.526 51.226", "Si -3.678 -3.651 50.865", "Si -8.166 -3.949 50.406", "Si -5.636 -1.890 50.810", "Ni -5.782 -0.709 52.641", "Ni -5.796 -6.973 51.775", "Ni -7.215 -2.888 52.171", "Ni -3.351 -4.323 53.036", "Si -8.767 -4.435 52.861", "Si -3.566 -6.560 52.499", "Si -8.080 -6.862 51.951", "Si -5.581 -4.737 52.312"], "doped": ["Si -7.377 -7.694 7.812", "Si -7.724 -5.769 9.098", "Si -1.944 -1.914 10.457", "Si -5.749 -7.687 11.817", "Si -7.672 -3.833 13.177", "Si -7.668 -1.907 14.538", "Si -5.741 -5.752 15.898", "Si -5.734 -3.827 17.260", "Si -11.227 -7.695 7.812", "Si -3.875 -5.770 9.097", "Si -5.794 -1.914 10.457", "Si -9.598 -7.687 11.817", "Si -3.822 -3.833 13.177", "Si -3.818 -1.907 14.538", "Si -9.590 -5.752 15.898", "Si -9.584 -3.827 17.260", "Si -3.527 -3.844 7.813", "Si -3.876 -1.919 9.098", "Si -9.643 -5.764 10.457", "Si -9.599 -3.837 11.816", "Si -7.672 -7.683 13.177", "Si -7.668 -5.756 14.537", "Si -1.891 -1.903 15.899", "Si -5.734 -7.675 17.259", "Si -7.377 -3.844 7.813", "Si -7.725 -1.919 9.098", "Si -5.793 -5.764 10.457", "Si -5.749 -3.837 11.816", "Si -11.521 -7.683 13.177", "Si -3.818 -5.756 14.537", "Si -5.741 -1.903 15.899", "Si -9.584 -7.675 17.259", "H -5.904 -7.695 7.608", "H -7.946 -7.692 6.440", "H -9.753 -7.694 7.610", "H -4.094 -7.695 6.439", "H -4.093 -3.845 6.440", "H -2.054 -3.844 7.613", "H -5.904 -3.844 7.609", "H -7.947 -3.843 6.441", "Si -11.507 -7.671 18.620", "Si -3.801 -5.746 19.983", "Si -5.723 -1.889 21.340", "Si -9.567 -7.667 22.707", "Si -3.792 -3.809 24.061", "Si -3.783 -1.888 25.430", "Si -9.555 -5.724 26.769", "Si -9.551 -3.823 28.159", "Si -7.642 -7.630 29.510", "Si -7.657 -7.671 18.620", "Si -7.651 -5.746 19.983", "Si -1.874 -1.891 21.340", "Si -5.717 -7.667 22.704", "Si -7.640 -3.805 24.062", "Si -7.638 -1.887 25.437", "Si -5.707 -5.727 26.782", "Si -5.693 -3.808 28.154", "Si -11.467 -7.635 29.479", "Si -7.657 -3.823 18.621", "Si -7.651 -1.895 19.980", "Si -5.724 -5.741 21.345", "Si -5.718 -3.811 22.701", "Si -11.491 -7.665 24.068", "Si -3.786 -5.733 25.418", "Si -5.704 -1.883 26.791", "Si -9.548 -7.639 28.127", "Si -3.772 -3.820 29.531", "Si -3.807 -3.823 18.621", "Si -3.801 -1.895 19.979", "Si -9.573 -5.743 21.346", "Si -9.567 -3.813 22.702", "Si -7.637 -7.663 24.067", "Si -7.630 -5.729 25.417", "Si -1.863 -1.887 26.804", "Si -5.713 -7.645 28.148", "Si -7.616 -3.814 29.511", "Si -7.621 -5.719 30.907", "Si -1.815 -1.801 32.174", "Si -1.881 0.000 33.726", "Si -7.692 -3.816 34.851", "Si -7.059 -1.975 36.296", "Si -3.785 -5.757 30.898", "Si -5.698 -1.900 32.187", "Si -5.627 0.027 33.537", "Si -3.797 -3.256 34.883", "Si -3.765 -1.863 30.850", "Si -9.558 -5.692 32.256", "Si -1.903 -3.680 33.529", "Si -3.842 -0.405 35.059", "Si -8.070 -5.772 36.131", "Si -7.605 -1.857 30.817", "Si -5.699 -5.781 32.296", "Si -5.692 -3.822 33.582", "Si -11.356 -7.821 34.894", "Se -10.518 -6.115 36.430", "Ni -6.934 -5.339 38.034", "Ni -3.105 -3.909 37.058", "Ni -7.569 -7.609 37.418", "Ni -8.166 -1.411 38.308", "Si -5.798 -1.144 38.338", "Si -8.518 -3.633 37.726", "Si -5.329 -3.999 37.384", "Si -2.612 -1.837 37.692", "Ni -2.856 -0.747 39.661", "Ni -10.696 -6.881 38.745", "Ni -4.334 -2.806 39.134", "Ni -8.189 -4.275 39.999", "Si -5.883 -4.361 39.855", "Si -8.408 -6.562 39.367", "Si -5.299 -6.844 38.834", "Si -2.727 -4.634 39.253", "Ni -2.753 -3.526 41.217", "Ni -6.584 -2.124 40.364", "Ni -4.218 -5.734 40.725", "Ni -8.064 -7.122 41.596", "Si -5.760 -7.273 41.426", "Si -4.411 -1.677 41.115", "Si -1.148 -2.028 40.529", "Si -10.276 -7.562 40.888", "Ni -6.514 -5.022 42.004", "Ni -7.913 -0.922 42.389", "Si -8.799 -4.892 42.181", "Si -6.278 -2.783 42.546", "Ni -4.686 -1.999 36.550", "Ni -10.340 -6.447 42.860", "Ni -4.050 -2.372 43.260", "Si -1.768 -2.456 43.072", "Si -4.268 -4.609 42.690", "Ni -6.371 -1.637 44.496", "Ni -2.539 -0.209 43.620", "Ni -7.809 -3.820 44.023", "Ni -3.943 -5.246 44.875", "Si -9.360 -5.364 44.706", "Si -4.153 -7.492 44.356", "Si -4.818 -0.105 43.796", "Si -6.168 -5.679 44.168", "Ni -6.249 -4.541 46.114", "Ni -2.411 -3.105 45.250", "Ni -7.691 -6.736 45.652", "Ni -7.676 -0.456 46.539", "Si -5.405 -0.565 46.369", "Si -7.885 -2.696 45.992", "Si -4.693 -2.989 45.443", "Si -2.200 -0.869 45.809", "Ni -6.111 -7.440 47.776", "Ni -10.005 -6.004 46.875", "Ni -3.724 -1.896 47.297", "Ni -7.553 -3.382 48.160", "Si -5.265 -3.458 47.946", "Si -7.778 -5.599 47.592", "Si -4.577 -5.895 47.071", "Si -2.078 -3.756 47.427", "Ni -2.153 -2.631 49.383", "Ni -6.021 -1.242 48.581", "Ni -3.593 -4.799 48.889", "Ni -7.434 -6.210 49.734", "Si -5.142 -6.330 49.670", "Si -3.802 -0.763 49.284", "Si -0.598 -1.098 48.730", "Si -9.659 -6.666 49.068", "Ni -9.743 -5.500 51.006", "Ni -5.886 -4.092 50.081", "Ni -11.156 -7.694 50.547", "Ni -3.463 -1.415 51.402", "Si -1.179 -1.526 51.226", "Si -3.678 -3.651 50.865", "Si -8.168 -3.948 50.408", "Si -5.637 -1.890 50.811", "Ni -5.782 -0.709 52.641", "Ni -5.796 -6.973 51.775", "Ni -7.215 -2.888 52.171", "Ni -3.351 -4.323 53.036", "Si -8.767 -4.435 52.861", "Si -3.566 -6.560 52.499", "Si -8.080 -6.862 51.951", "Si -5.581 -4.737 52.312"]}, "notes_on_the_results": {"warnings": ["On some of the other sites r²SCAN's Fermi level reaches a band edge, which limits their shifts."]}, "run_times": ["r²SCAN relaxation in our DFT code, 31 runs (176 to 177 atoms): 228 to 938 s each on 16 vCPUs (AMD EPYC).", "search of the dopant's sites with the learned potential PET-MAD (176 atoms): 663 s on 16 vCPUs (Intel Xeon).", "r²SCAN single point in our DFT code, 27 runs (2 to 176 atoms): 3 to 742 s each on 16 vCPUs (AMD EPYC).", "HSE06 single point in our DFT code, 6 runs (176 atoms): 467 to 1,401 s each on 60 vCPUs (AMD EPYC, Intel Xeon).", "HSE06 single point in our DFT code, 6 runs (176 atoms): 484 to 614 s each on 32 vCPUs (AMD EPYC).", "run in our DFT code that needed a larger machine, 4 runs (528 atoms): 556 to 1,216 s each on 32 vCPUs (AMD EPYC).", "r²SCAN relaxation in our DFT code, 4 runs (528 atoms): 727 to 1,021 s each on 60 vCPUs (Intel Xeon).", "r²SCAN single point in our DFT code, 4 runs (528 atoms): 433 to 1,017 s each on 60 vCPUs (Intel Xeon).", "r²SCAN band edges of a bulk crystal in our DFT code, 2 runs (2 atoms): 5 s each on 16 vCPUs (AMD EPYC).", "HSE06 band edges of a bulk crystal in our DFT code (2 atoms): 7 s on 16 vCPUs (AMD EPYC)."]}